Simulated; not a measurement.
{"formula": "Sc3CoRu2", "space_group": "P4/mmm", "property": "relaxed structure and formation energy", "method": {"name": "r²SCAN", "program": "dft", "known_error": "On magnetic metals in our tests, it missed measured formation enthalpies by 0.08 eV per atom and volumes by 2% on average. Its competing phases and elements may have used any of our builds. Put on one zero, their energies agreed within 0.13 meV per atom in nine of ten, but about one magnetic run in fifty ended in another state."}, "notes": ["A learned potential took the relaxation's first steps, and DFT finished it. No distortion of lower symmetry was looked for, except any that an order of spins or orbitals brings, so the crystal may be unstable against one.", "The hull is built from a list of measured and predicted phases of these elements, in the same method. Most of those were relaxed by a learned potential and then loosely by DFT, which in a few left the potential's cell as it was.", "In our tests the cohesive energies of 22 transition metals missed by 0.4 eV per atom on average, and a compound carries its elements' errors in proportion.", "The states at the Fermi level are averaged over about 0.1 eV.", "A label such as Sc1 counts that element's sites, in the structure's order.", "The formation energy is relative to hcp Sc (ferromagnetic in r²SCAN, unlike the real metal; the moments lower that metal by about 40 meV per Sc atom), ferromagnetic fcc Co (lower in r²SCAN than its usual form) and hcp Ru.", "r²SCAN puts the magnetic metals Cr, Fe and Co too low in energy beside many of their compounds, so one that has been made can seem unstable, most of all where that element is among its competing phases. In our tests, the formation energies of CoSb, Co₂P, Zr₂Co, HfCo₂, FeGe, FeSi and Cr₃Si lay about 0.1 to 0.2 eV per atom above measured ones, but those of Pt's alloys with Cr or Fe (CrPt₃, FePt, FePt₃ and Fe₃Pt) lay about as far below.", "r²SCAN can give a metal moments that are too large, or that the real one lacks, and can choose the wrong order."], "structure": {"cell": {"a": 3.191, "c": 9.464}, "sites": [["Sc", "1a", 0, 0, 0], ["Sc", "2g", 0, 0, 0.3351], ["Co", "1d", 0.5, 0.5, 0.5], ["Ru", "2h", 0.5, 0.5, 0.1704]], "relaxed_in": "r²SCAN", "before_relaxation": {"source": "a calculated one from the Alexandria database", "space_group": "P4/mmm", "cell": {"a": 3.196, "c": 9.469}, "sites": [["Sc", "1a", 0, 0, 0], ["Sc", "2g", 0, 0, 0.3356], ["Co", "1d", 0.5, 0.5, 0.5], ["Ru", "2h", 0.5, 0.5, 0.1718]]}}, "values": {"formation_energy_eV_per_atom": -0.482, "energy_above_hull_meV_per_atom": 10, "cohesive_energy_eV_per_atom": 5.38, "band_gap_eV": 0.0, "states_at_fermi_level_per_eV_per_atom": 0.54, "unenhanced_sommerfeld_coefficient_mJ_per_K2_per_mol_of_atoms": 1.27, "density_g_per_cm3": 6.82, "volume_Å3_per_atom": 16.06, "magnetic_order": "antiferromagnetic", "kind_of_order_is_decided_in_this_method": true, "net_moment_μB_per_formula_unit": 0.0, "dimensions_of_bonding": 3, "is_polar": false, "nearest_neighbours_Å": {"Sc–Co": 2.74, "Sc–Ru": 2.74}, "neighbours": {"Sc1": "8 Ru at 2.77 Å and 6 Sc (2 at 3.17 and 4 at 3.19 Å)", "Sc2": "4 Ru at 2.74 Å, 4 Co at 2.74 Å and 6 Sc (1 at 3.12, 1 at 3.17 and 4 at 3.19 Å)", "Co": "8 Sc at 2.74 Å, 2 Ru at 3.12 Å and 4 Co at 3.19 Å", "Ru": "8 Sc (4 at 2.74 and 4 at 2.77 Å), 1 Co at 3.12 Å and 5 Ru (4 at 3.19 and 1 at 3.23 Å)"}, "lowest_mixture_of_other_formulas": [{"formula": "Sc5Ru4", "space_group": "I4/mmm", "share_of_atoms": 0.75, "formation_energy_eV_per_atom": -0.565, "structure_is_from": "our own calculations"}, {"formula": "ScCo2", "space_group": "Fd-3m", "share_of_atoms": 0.25, "formation_energy_eV_per_atom": -0.275, "structure_is_from": "the Materials Project"}], "energy_above_that_mixture_meV_per_atom": 10}, "notes_on_the_results": {"notes": ["Another structure of this formula, one from Alexandria in space group Cmmm, lies 1 meV per atom below the crystal, which counts as a tie, and has nearly the same volume."]}, "run_times": {"relaxation_and_ground_state": ["The learned potential PET-OMat, first guess at the structure, which DFT may not use (6 atoms): 9 s on 4 vCPUs (Intel Xeon).", "r²SCAN single point, 11 runs: from 8 s (6 atoms, 324 k-points, light settings) to 45 s (12 atoms, 192 k-points, spin-polarised, light settings) on 4 vCPUs (Intel Xeon), summing to 4.2 min.", "r²SCAN single point, 2 runs (spin-polarised): 37 s (12 atoms, 484 k-points) and 60 s (24 atoms, 96 k-points, light settings) on 16 vCPUs (Intel Xeon).", "r²SCAN relaxation, 4 runs (spin-polarised): from 6 s (6 atoms, 392 k-points, 5 steps) to 44 s (6 atoms, 968 k-points, 4 steps) on 16 vCPUs, summing to 90 s.", "r²SCAN single point with band energies (12 atoms, 484 k-points, bands at 151 k-points, spin-polarised): 31 s on 16 vCPUs (Intel Xeon).", "Together these used 75 vCPU-minutes."]}}